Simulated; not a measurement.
{"formula": "AgInSe2", "space_group": "I-42d", "property": "a calculation that gave no result", "of": "the gap in a hybrid whose share of exact exchange follows the crystal's screening", "method": {"name": "a dielectric-dependent hybrid, starting from the crystal as relaxed in r²SCAN+rVV10", "program": "dft", "in_general": "DD-r²SCANH is r²SCAN with a share 1/ε∞ of exact exchange at every range. Elements beyond Ni bring spin–orbit coupling, except beside some lanthanides. Zero-point motion, narrowing wide gaps by up to 1 eV, is omitted. Allowing for both, over 39 solids (Riemelmoser et al., 2026, Nat. Commun. 17, 8323) its mean error was 0.1 eV for gaps under 4.5 eV and 0.4 above. HSE06 rivals it only below 2 eV. The DFT code gives the permittivity and the levels, and our own scripts find the band edges among them."}, "notes": ["Its times may leave out other runs that it had begun."], "structure": {"cell": {"a": 6.124, "c": 11.774}, "sites": [["Ag", "4a", 0, 0, 0], ["In", "4b", 0, 0, 0.5], ["Se", "8d", 0.2556, 0.25, 0.125]], "relaxed_in": "r²SCAN+rVV10", "starting_structure": "a measured one from the Crystallography Open Database"}, "notes_on_the_results": {"notes": ["The permittivity in r²SCAN didn't converge, so there is no share of exact exchange to take from it. Its last run gave 8.5 on average, which can't be trusted."]}, "run_times": {"this_calculation": ["r²SCAN DFPT permittivity and Born charges with their ground state (8 atoms, 200 k-points, 800-point k-mesh for the field's response in a reduced basis): 5.4 min on 16 vCPUs (Intel Xeon).", "r²SCAN DFPT permittivity and Born charges with their ground state (8 atoms, 800 k-points, 1,920-point k-mesh for the field's response in a reduced basis): 10 min on 32 vCPUs (Intel Xeon).", "Together these used 6.9 vCPU-hours."]}}